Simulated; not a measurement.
{"step": "Ir(C2H4)2(Cp)* → Ir(C2H4)(Cp)* + C2H4*", "abbreviations": {"Cp": "cyclopentadienyl, C5H5"}, "face": "Ir(111)", "about": "Part of a network of reactions for the thermal atomic layer deposition of Ir on itself. In rev-vdW-DF2's tests of this slab with Cl, CO and an adatom, a finer k-mesh than the energies' moved an energy of adsorption by up to 0.02 eV (1.0%), a wider cell (where the site was the same) by 0.05 eV (2.3%), and more held layers by 0.06 eV (2.9%), where the percentages are of those energies' mean size.", "method": "Plane-wave PAW DFT in our DFT code. rev-vdW-DF2 made the structures and vibrations, from starts that learned potentials proposed, and r²SCAN+rVV10, optB88-vdW and RPBE are single points on those structures. optB88-vdW is close kin to rev-vdW-DF2, so their agreement shows little, and RPBE has no dispersion, so it binds large fragments too weakly. A star marks what is adsorbed. Each fragment is alone in its cell on a clean face, where a film that grows is crowded and rough. Energies are electronic, with no zero-point energy unless they say so. The slab is Ir150, with its lowest 100 atoms held, in a cell of 1.61 nm² by 30 Å, with a dipole correction. Its k-mesh is 2×2 shifted for structures and 3×3 shifted for energies, which are extrapolated from a Gaussian smearing of 0.2 eV. Each energy had a search for lower electronic states. rev-vdW-DF2's also tested for a magnet, and the other methods have spin only where it found one. Wavenumbers are with the slab held still, so by the reduced mass the stretch of a bond to one of its atoms is too low, by up to about half where that atom is much the lighter. Reactants and products are each at their lowest found, and apart, from runs that aren't among those timed here. For a metal complex that any cycle doses, a whole silane, H2, O2, O3 and N2O, that is only among the forms in which it lands from the gas. Free molecules and solids were relaxed in rev-vdW-DF2 too, in cells and meshes of their own, and each method has one cutoff for them and the slab. Atoms count as bonded within 1.22 times the sum of their covalent radii plus 0.1 Å, and hollows of different stacking aren't told apart.", "search": "The learned potential PET-MAD began 32 scans, and refined the lowest, which it also tried at 24 other places. Another learned potential climbed from 32 copies of the lowest tops. DFT tried 3 of the lowest paths, and a lower one may exist. Moves between sites and conformers are taken to be faster than the step. One calculator jumped between all these structures, which is the likely cause of any warning on its trajectory's energy.", "known_errors": ["Against 15 barriers of small molecules on Ru, Rh, Ir and NiAl, derived from measurements (three are those of functionals that match molecular beams, one of them RPBE), the mean absolute error was 0.41 eV (46% of the mean size) in rev-vdW-DF2, 0.50 (55%) in r²SCAN+rVV10, 0.35 (39%) in optB88-vdW and 0.16 (18%) in RPBE. On average rev-vdW-DF2 put the 7 from the gas 0.56 eV (77%) too low, the 5 splittings on the surface 0.29 eV (31%) too low and the 3 recombinations 0.28 eV (22%) too high. In rev-vdW-DF2, 29 differences between them of over 0.2 eV (0.87 on average) were 58% off, and 86% had the right sign. So rev-vdW-DF2 missed our pass mark (0.2 eV and 25%, with differences under 50% off and 85% right in sign). RPBE met it. Trends between faces are barely tested. No measured case had a halogen, a precursor or a large ligand, or was on Mo or a silicide.", "In all 26 whole reactions that were checked against tabulated enthalpies (of metal halides, carbonyls and RuO₄), all four methods put the way from the gaseous precursor to the film too far uphill, by a mean 1.6 to 1.9 eV a molecule (47% to 57% of the mean size). Their spread doesn't show this error, and how it's shared among the steps is unknown.", "A random 162 steps were searched again on PET-MAD alone, about three times as hard and from another seed. In rev-vdW-DF2 its top was over 0.1 eV lower (about 14% of a typical barrier) in 24, and that much higher in 11. Only 10 of the lower ones were converged saddles that lead to the products, and those were at most 0.5 eV lower.", "As a test of the program alone, VASP made r²SCAN+rVV10 single points on the same structures for 1099 steps of smaller fragments without spin. Its barriers differed from our DFT code's by a mean 0.004 eV (0.6% of their mean size), and by at most 0.03."], "outcome": "On the lowest proposed path DFT couldn't converge this step's saddle, so the barrier is only an estimate, which may be too high or too low. The top is no stationary point: DFT relaxed it with its reacting coordinates held where PET-MAD's path was highest, and with springs on any other bond within the adsorbate that was about to part. ", "reaction_energy_eV": {"rev-vdW-DF2": -2.59, "r²SCAN+rVV10": -2.86, "optB88-vdW": -2.44, "RPBE": -1.52, "range": "1.34 eV, 57% of their mean size (0.42 eV without RPBE)", "signs": "agree"}, "in_rev-vdW-DF2": {"apart": {"Ir(C2H4)2(Cp)*": "C to 1 Ir", "Ir(C2H4)(Cp)*": "Ir to 3 Ir; C to 1 Ir (×4)", "C2H4*": "C to 1 Ir (×2)"}, "at_the_top": {"bonds_to_the_slab_Å": {"C14–Ir(s)": [2.15], "C18–Ir(s)": [2.21], "C22–Ir(s)": [2.14]}, "own_bonds_Å": {"C2–C5": 1.33, "Ir1–C8": 2.07, "Ir1–C11": 2.09, "C8–C11": 1.43, "Ir1–C16": 2.11, "C14–C16": 1.5, "Ir1–C18": 2.18, "C16–C18": 1.5, "Ir1–C20": 2.08, "C18–C20": 1.5, "C14–C22": 1.53, "C20–C22": 1.5}, "bader_charge_e": 0.03, "bader_charges_e": {"Ir1": 0.37, "C2": -0.06, "C5": -0.05, "C8": -0.15, "C11": -0.07, "C14": -0.08, "C16": -0.06, "C18": -0.24, "C20": -0.07, "C22": -0.08}, "work_function_eV": {"clean": 5.75, "with_it": 4.63}, "d_band_centre_of_the_bonded_atoms_when_clean_eV": -2.13, "largest_move_of_a_slab_atom_Å": 0.1, "wavenumbers_cm-1": "11 35 40 42 60 69 85 87 102 107 111 144 149 179 198 418 451 461 492 510 622 627 679 718 732 782 792 808 848 852 862 907 911 920 932 937 942 945 953 996 1000 1015 1019 1168 1173 1178 1182 1191 1196 1262 1267 1327 1399 1410 1461 1620 2984 2987 2988 3002 3005 3007 3012 3016 3026 3062 3085 3089 3114"}}, "notes": ["Ir(C2H4)2(Cp)* is taken as it lands from the gas, with no full bond from its Ir to the slab. A form with one may be much lower, and may be the one in which it lands on another face.", "Whatever has over nine atoms other than H is in a wider cell than the rest. Each energy is taken against its own cell's clean slab.", "In RPBE the reactant lies above the free molecule at this structure, so that method's rates here mean little."], "doubts": ["Some of these results are doubtful; see the notes after them."], "notes_on_the_results": {"doubts": ["Ir(C2H4)(Cp)* has a ring that lies on the slab, and holds its Ir by only one carbon, so it's well on the way to splitting."]}, "run_times": ["a search for a fragment's poses with the learned potential PET-MAD (173 atoms): 1,392 s on 16 vCPUs (AMD EPYC).", "a search for a step's saddles with the learned potential PET-MAD (173 atoms): 9,484 s on 16 vCPUs (AMD EPYC).", "rev-vdW-DF2 search for a saddle and its ends in our DFT code, with the learned potential PET-MAD choosing the steps (173 atoms): 12,183 s on 16 vCPUs (AMD EPYC).", "rev-vdW-DF2 relaxation of a slab in our DFT code (150 atoms): 177 s on 16 vCPUs (AMD EPYC).", "a run of our DFT code that needed more memory, 2 runs (150 to 173 atoms): 260 to 690 s each on 16 vCPUs (AMD EPYC, Intel Xeon).", "rev-vdW-DF2 single point on a slab in our DFT code, with a search for lower electronic states, 2 runs (150 to 173 atoms): 761 to 962 s each on 32 vCPUs (AMD EPYC).", "r²SCAN+rVV10 single point on a slab in our DFT code, with a search for lower electronic states, 2 runs (150 to 173 atoms): 475 to 1,360 s each on 16 vCPUs (AMD EPYC).", "optB88-vdW single point on a slab in our DFT code, with a search for lower electronic states, 2 runs (150 to 173 atoms): 189 to 551 s each on 16 vCPUs (AMD EPYC).", "RPBE single point on a slab in our DFT code, with a search for lower electronic states, 2 runs (150 to 173 atoms): 123 to 258 s each on 16 vCPUs (AMD EPYC).", "rev-vdW-DF2 single point on a slab in our DFT code, with a search for lower electronic states (150 atoms): 111 s on 16 vCPUs (AMD EPYC).", "searches for saddles and their ends with a learned potential, and not DFT (173 atoms): 30 s on one shared H100.", "rev-vdW-DF2 force constants of an adsorbate by finite differences in our DFT code, 4 runs (173 atoms): 1,755 to 2,705 s each on 16 vCPUs (AMD EPYC, Intel Xeon)."]}